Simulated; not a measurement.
{"formula": "Mn2OF2", "space_group": "C2/c", "property": "relaxed structure and formation energy", "method": {"name": "r²SCAN+U (U = 1.7 eV on Mn)", "program": "dft", "known_error": "On oxides and halides with a U in our tests, it missed measured formation enthalpies by 0.03 eV per atom and volumes by 1% on average. Its competing phases and elements may have used any of our builds. Put on one zero, their energies agreed within 0.13 meV per atom in nine of ten, but about one magnetic run in fifty ended in another state."}, "notes": ["The hull is built from a list of measured and predicted phases of these elements, in the same method. Most of those were relaxed by a learned potential and then loosely by DFT, which in a few left the potential's cell as it was.", "The energies of the metals with a U, and of O₂, F₂ and Cl₂, each have a shift that is fitted to measured formation enthalpies.", "In our tests on fluorides of Cr and Co, the method favoured the metal's higher valence by about 0.2 eV per metal atom, which bears on the energy above the hull.", "A label such as Mn1 counts that element's sites, in the structure's order.", "The formation energy is relative to Mn's fitted energy, O₂'s fitted energy and F₂'s fitted energy.", "In our tests on five chlorides and bromides, the gap in r²SCAN with a U was up to 1.5 eV too narrow. We have tested no fluoride, whose gap may be several eV too narrow.", "r²SCAN+U can choose the wrong magnetic order, or give one to a crystal that really has none."], "structure": {"cell": {"a": 9.642, "b": 5.427, "c": 14.303, "beta": 90.27}, "sites": [["Mn", "8f", 0.0069, 0.0345, 0.1438], ["Mn", "8f", 0.1411, 0.4554, 0.8091], ["Mn", "8f", 0.1486, 0.4906, 0.5229], ["O", "4e", 0, 0.7771, 0.25], ["O", "8f", 0.0212, 0.3699, 0.4113], ["F", "8f", 0.17, 0.1992, 0.2424], ["F", "8f", 0.1696, 0.1664, 0.9215], ["F", "8f", 0.1853, 0.1307, 0.5809]], "relaxed_in": "r²SCAN+U (U = 1.7 eV on Mn)", "before_relaxation": {"source": "a calculated one from the Materials Project", "space_group": "C2/c", "cell": {"a": 9.806, "b": 5.496, "c": 14.61, "beta": 90.21}, "sites": [["Mn", "8f", 0.0044, 0.0139, 0.1441], ["Mn", "8f", 0.1437, 0.4793, 0.8102], ["Mn", "8f", 0.148, 0.4947, 0.5228], ["O", "4e", 0, 0.7483, 0.25], ["O", "8f", 0.0213, 0.3529, 0.4136], ["F", "8f", 0.1657, 0.1705, 0.245], ["F", "8f", 0.1732, 0.18, 0.9199], ["F", "8f", 0.1866, 0.1387, 0.582]]}}, "values": {"formation_energy_eV_per_atom": -2.515, "energy_above_hull_meV_per_atom": 45, "band_gap_eV": 2.31, "gap_is_direct": false, "least_direct_gap_eV": 2.48, "density_g_per_cm3": 4.36, "volume_Å3_per_atom": 12.47, "magnetic_order": "antiferromagnetic", "kind_of_order_is_decided_in_this_method": true, "net_moment_μB_per_formula_unit": 0.0, "dimensions_of_bonding": 3, "is_polar": false, "nearest_neighbours_Å": {"Mn–O": 2.0, "Mn–F": 2.12}, "neighbours": {"Mn1": "2 O at 2.00 and 2.07 Å and 4 F at 2.14 to 2.53 Å [MnO₂F₄ octahedron, uneven bonds, angles 75 to 109°]", "Mn2 and Mn3": "2 O at 2.04 to 2.11 Å and 4 F at 2.12 to 2.48 Å [MnO₂F₄ octahedron, uneven bonds, angles 75 to 117°]", "O1 and O2": "4 Mn at 2.00 to 2.11 Å", "F1, F2 and F3": "4 Mn at 2.12 to 2.53 Å"}, "shortest_distances_of_other_pairs_Å": {"Mn–Mn": 2.94}, "lowest_mixture_of_other_formulas": [{"formula": "MnF2", "space_group": "P4_2/mnm", "share_of_atoms": 0.6, "formation_energy_eV_per_atom": -2.953, "structure_is_from": "the Materials Project"}, {"formula": "MnO", "space_group": "Fm-3m", "share_of_atoms": 0.4, "formation_energy_eV_per_atom": -1.97, "structure_is_from": "the Materials Project"}], "energy_above_that_mixture_meV_per_atom": 45}, "notes_on_the_results": {"notes": ["DFT reaches this structure both by itself and after a learned potential has taken the relaxation's first steps. No distortion of lower symmetry was looked for, except any that an order of spins or orbitals brings, so the crystal may be unstable against one.", "Through its 2 O and 4 F, each Mn shares a face with 1 Mn, edges with 3 Mn, and corners with 9 Mn (Mn–O/F–Mn 103 to 136°).", "Another structure of this formula, one from the Materials Project in space group Cc, lies 1 meV per atom above the crystal, which counts as a tie, and has nearly the same volume.", "Occupations of the d shells' natural orbitals, out of 1 for each spin, with U = 1.7 eV on Mn: Mn1, majority 1.00 × 4, 0.97 and minority 0.11, 0.05 × 2, 0.04, 0.02; Mn2, majority 1.00 × 3, 0.99 × 2 and minority 0.09, 0.07, 0.04, 0.03 × 2; Mn3, majority 1.00 × 3, 0.99 × 2 and minority 0.10, 0.06, 0.04, 0.03 × 2.", "The band gap is indirect, from the zone-boundary point k = (1, 0, −0.5) to Γ. The least direct gap lies at Γ. Here k is in the reciprocal axes of the conventional cell."]}, "run_times": {"relaxation_and_ground_state": ["The learned potential PET-OMat, first guess at the structure, which DFT may not use (30 atoms): 15 s on 4 vCPUs (AMD EPYC).", "r²SCAN+U single point, 59 runs (spin-polarised): from 8 s (30 atoms, 16 k-points, light settings) to 1.8 min (30 atoms, 120 k-points) on 16 vCPUs (Intel Xeon), summing to 17 min.", "r²SCAN+U single point, 21 runs (30 atoms, 16 k-points, spin-polarised, light settings): 33 to 48 s each on 4 vCPUs (Intel Xeon), summing to 15 min.", "r²SCAN+U relaxation, 5 runs (spin-polarised): from 33 s to 80 s (both of those: 30 atoms, 30 k-points, 6 steps) on 16 vCPUs (Intel Xeon), summing to 3.8 min.", "r²SCAN+U single point with band energies, 2 runs (30 atoms, 120 k-points, spin-polarised): 76 s (bands at 29 k-points) and 2.3 min (bands at 108 k-points) on 16 vCPUs (Intel Xeon).", "Together these used 7.6 vCPU-hours."]}}